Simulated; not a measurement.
{"formula": "CuInSiS4", "space_group": "I-4", "property": "point defect", "of": {"defect": "F on S's site"}, "method": {"name": "HSE06 supercell at one k-point, with the atoms held where r²SCAN left them after a search in PBEsol, and corrected for its size", "program": "VASP 6.6.1, with our DFT code for the band gap and the permittivities, and pydefect 0.10.1 for the correction"}, "notes": ["Charges from +1 to −3 were calculated, in a supercell of 56 atoms whose images lie 11.2 Å apart. There, at one mean-value k-point, away from Γ, VASP relaxed 20 defect structures with PBEsol, and then, with r²SCAN, the best at each charge that the defect held. A relaxation stops, often at its first step in the second functional, once it is predicted to gain under 4 meV more in the first or 8 meV in the second, and that gain is counted. One that runs out of steps may have up to 50 meV left. The size correction (after Kumagai and Oba) uses a static permittivity of 8.7 to 9.6 by axis.", "Only the nearest neighbours are listed, so longer bonds may be left out.", "The remaining notes are on the crystal's structure and ground state.", "r²SCAN puts Cu's and Ag's filled d levels too high, so such a compound's gap is typically 0.6 to 1.1 eV too narrow, and can close."], "caution": "Some of these results are doubtful; see the notes after them.", "values": {"host_band_gap_eV": 2.72, "stable_charges": [1, 0, -1], "transition_levels": [{"charges": "+1/0", "above_valence_band_eV": 1.81, "below_conduction_band_eV": 0.91}, {"charges": "0/-1", "above_valence_band_eV": 2.03, "below_conduction_band_eV": 0.69}]}, "structure": {"cell": {"a": 5.597, "c": 9.74}, "sites": [["Cu", "2a", 0, 0, 0], ["In", "2b", 0, 0, 0.5], ["Si", "2c", 0, 0.5, 0.25], ["S", "8g", 0.2167, 0.2547, 0.1375]], "relaxed_in": "r²SCAN", "starting_structure": "a calculated one, made by putting other elements into a structure from the Materials Project or the Crystallography Open Database and relaxing it with the learned potential PET-OMat"}, "ground_state": {"method": "r²SCAN", "program": "our DFT code", "energy_above_hull_meV_per_atom": 0, "magnetic_order": "none"}, "notes_on_the_results": {"notes": ["VASP then ran HSE06 on three of the defect's structures and on the perfect cell, with the atoms held. Those are the states that were stable in r²SCAN or might become so, and the hybrid hasn't tested any other charge. The valence-band top is the perfect cell's highest level, moved by r²SCAN's step from its k-point to the true top, and the gap of 2.7 eV is HSE06's by our DFT code.", "As the Fermi level rises through the gap, the defect's charge goes from +1 to 0, then −1. (+1/0) lies 1.81 eV above the valence-band top and 0.91 eV below the conduction-band bottom. (0/−1) lies 2.03 eV above the valence-band top and 0.69 eV below the conduction-band bottom.", "Counting from the valence-band top, the study from r²SCAN's energies, in the same gap, has (+1/0) at 1.69 eV; (0/−1) at 1.98 eV.", "At a charge of +1, it has 1 Si at 1.62 Å, where S had 1 Si at 2.13 Å, 1 Cu at 2.30 Å and 1 In at 2.49 Å (of which 1 Cu is now 3.15 Å away and 1 In is now 3.56 Å away), and lies 0.6 Å off the site, and one In atom has moved 1.0 Å away from the defect's site. At a charge of 0, with one unpaired electron and 52% of the atoms' spin on one In, it has 1 Si at 1.64 Å, where S had 1 Si at 2.13 Å, 1 Cu at 2.30 Å and 1 In at 2.49 Å (of which 1 Cu is now 2.99 Å away and 1 In is now 2.72 Å away), and lies 0.7 Å off the site. At a charge of −1, it has 1 Si at 1.63 Å, where S had 1 Si at 2.13 Å, 1 Cu at 2.30 Å and 1 In at 2.49 Å (of which 1 Cu is now 2.80 Å away and 1 In is now 2.69 Å away), and lies 0.9 Å off the site, and one In atom has moved 0.7 Å towards the defect's site.", "The charge 0 is stable by only 0.11 eV, which is within this method's error, so it may not be stable at all. HSE06 often makes so wide a gap too narrow, by a few tenths of an eV or, in the widest, by over 2 eV, so levels may lie further from one edge or both than is given, and one just inside the true gap may be missed."], "on_the_method": {"known_error": "Twenty donors' levels were 0.13 eV from measured ones on average, but the eight deeper than 0.1 eV were 0.3 off and the worst 1.2."}}, "run_times": {"this_property": ["Our DFT code, r²SCAN single point (7 atoms, 4×4×4 k-mesh): 5 s on 4 vCPUs (Intel Xeon 6975P-C).", "Our DFT code, HSE06 single point with band energies (7 atoms, 4×4×4 k-mesh, bands at 1 k-point): 21 s on 16 vCPUs (AMD EPYC).", "Our DFT code, r²SCAN single point with band energies (7 atoms, 128 k-points, bands at 4 k-points): 6 s on 4 vCPUs (Intel Xeon 6975P-C).", "Our DFT code, r²SCAN DFPT Γ-point phonons, permittivity and Born charges with their ground state (7 atoms, 5×5×5 k-mesh, further k-points of its own for the field's response): 25 s on 16 vCPUs (AMD EPYC).", "pydefect, finite-size charge corrections, 22 runs: 2 s each on 4 vCPUs (Intel Xeon), summing to 44 s.", "Its runs, timed or not, include those on the perfect crystal, and the semilocal search for the defect's structures."]}}